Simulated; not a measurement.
{"formula": "Zr9Mo4Ir", "space_group": "P6_3/mmc", "property": "Mössbauer parameters", "of": {"nucleus": "193Ir"}, "method": {"name": "r²SCAN", "program": "dft", "known_error": "These runs use's own PAW data, which differ from the ground state's."}, "notes": ["Spin–orbit coupling is left out, which can move the gradients at and beside Ir. In our tests it moved some heavy elements' by next to nothing, and Bi's in Bi₂Se₃ by over half."], "values": {"sites": {"Ir": {"isomer_shift_mm_per_s": 3.2, "quadrupole_splitting_mm_per_s": 5.54, "Vzz_1e21_V_per_m2": 35.9, "asymmetry": 0, "Vzz_axis": "along c"}}}, "structure": {"cell": {"a": 8.873, "c": 8.466}, "sites": [["Zr", "6h", 0.5427, 0.0854, 0.25], ["Zr", "12k", 0.1978, 0.3956, 0.0542], ["Mo", "2a", 0, 0, 0], ["Mo", "6h", 0.8909, 0.7818, 0.25], ["Ir", "2c", "1/3", "2/3", 0.25]], "relaxed_in": "r²SCAN", "starting_structure": "a guess, made by putting other elements into another crystal's structure, and relaxing or resizing it with learned potentials"}, "ground_state": {"method": "r²SCAN", "program": "dft", "energy_above_hull_meV_per_atom": 19, "magnetic_order": "none"}, "notes_on_the_results": {"notes": ["The parameters are for atoms at rest. Velocities are for the γ ray of 73 keV. The splitting has the sign of eQVzz, for the ground level's tabulated quadrupole moment Q of +751 mb (Stone, IAEA, INDC(NDS)-0833, 2021).", "By Löwdin's projections in the DFT code, Ir's d orbitals hold 8.02 electrons, and dxy + dx²−y² − (dxz + dyz)/2 − dz² is −0.05, with z along the axis of Vzz. These counts move charge from anions to cations, so they compare only between sites with like neighbours, and to about 0.03 electron. A positive imbalance makes Vzz more positive, but uneven p orbitals, which aren't counted, often outweigh it.", "The isomer shift is against Ir metal, from the density at the nucleus by a straight line that is fitted to the measured shifts of 7 sites. So few sites make the known error itself unsure, and five of them are complex ions, which we calculated in salts of our own choice."]}, "run_times": {"this_property": ["r²SCAN single point with electric field gradients (28 atoms, 6×6×6 k-mesh): 2.2 min on 4 vCPUs (Intel Xeon).", "r²SCAN single point with electric field gradients on a coarser k-mesh as a check (28 atoms, 5×5×5 k-mesh): 94 s on 4 vCPUs (Intel Xeon).", "r²SCAN single point (28 atoms, 6×6×6 k-mesh): 66 s on 16 vCPUs (Intel Xeon).", "Together these used 33 vCPU-minutes."]}}